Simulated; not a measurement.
{"formula": "Ca3N2", "space_group": "R-3c", "property": "point defect", "of": {"defect": "P on N's site"}, "method": {"name": "DD-RSH-CAM supercell at one k-point, with the atoms held where r²SCAN left them after a search in PBEsol, and corrected for its size", "program": "VASP 6.6.1, with our DFT code for the band gap and the permittivities, and pydefect 0.10.1 for the correction"}, "notes": ["Charges from +4 to −2 were calculated, in a supercell of 60 atoms whose images lie 10.9 Å apart. There, at one mean-value k-point, away from Γ, VASP relaxed 23 defect structures with PBEsol, and then, with r²SCAN, the best at each charge that the defect held. A relaxation stops, often at its first step in the second functional, once it is predicted to gain under 4 meV more in the first or 8 meV in the second, and that gain is counted. One that runs out of steps may have up to 50 meV left. The size correction (after Kumagai and Oba) uses a static permittivity of 13 to 20 by axis.", "VASP then ran DD-RSH-CAM on four of the defect's structures and on the perfect cell, with the atoms held. Those are the states that were stable in r²SCAN or might become so, and the hybrid hasn't tested any other charge. The valence-band top is the perfect cell's highest level, moved by r²SCAN's step from its k-point to the true top, and the gap of 2.0 eV is DD-RSH-CAM's by our DFT code. DD-RSH-CAM's share of exact exchange falls from 100% at short range to 17% at long range, which is the inverse of the crystal's electronic permittivity, and is half way between at 0.4 Å.", "An electron that might trap itself beside it wasn't sought. Only the nearest neighbours are listed, so longer bonds may be left out.", "The remaining notes are on the crystal's structure and ground state.", "A real form can lie above another if it is made at high pressure or temperature. DFT can also misrank two forms, as r²SCAN puts rutile above anatase, and hcp Co above bcc.", "The gap in r²SCAN is typically 20 to 30% too narrow, by our tests."], "caution": "The crystal's structure or ground state is in some doubt; see the notes after the results.", "structure": {"cell": {"a": 6.162, "c": 16.507}, "sites": [["Ca", "18e", 0.2991, 0, 0.25], ["N", "12c", 0, 0, 0.1461]], "relaxed_in": "r²SCAN", "starting_structure": "a calculated one from the Materials Project"}, "values": {"host_band_gap_eV": 2.02, "stable_charges": [1, 0], "transition_levels": [{"charges": "+1/0", "above_valence_band_eV": 0.55, "below_conduction_band_eV": 1.47}]}, "ground_state": {"method": "r²SCAN", "program": "our DFT code", "energy_above_hull_meV_per_atom": 17, "magnetic_order": "none"}, "notes_on_the_results": {"notes": ["As the Fermi level rises through the gap, the defect's charge goes from +1 to 0. (+1/0) lies 0.55 eV above the valence-band top and 1.47 eV below the conduction-band bottom. No negative state was found to be stable in the gap.", "Counting from the valence-band top, the study from r²SCAN's energies, in HSE06's gap of 1.7 eV, has (+1/0) at 0.22 eV. That puts (+1/0) 1.49 eV below HSE06's conduction-band bottom. That study's energy at a charge of +1 isn't plain r²SCAN's, whose self-interaction tends to spread a carrier. The trapped hole's energy is taken from its orbital, as calculated in the same structure without that carrier.", "At a charge of 0, it has 6 Ca at 2.65 to 2.92 Å, where N had 6 Ca at 2.40 to 2.52 Å, and lies 0.4 Å off the site. At a charge of +1, with one unpaired electron and 66% of the atoms' spin on one N, it has 6 Ca at 2.65 to 2.99 Å, where N had 6 Ca at 2.40 to 2.52 Å, and lies 0.5 Å off the site.", "The remaining notes are on the crystal's structure and ground state.", "The crystal lies 17 meV per atom above another structure of this formula, one from the Materials Project in space group Ia-3."], "on_the_method": {"known_error": "This sort of defect wasn't checked systematically, but donors' levels deeper than 0.1 eV were 0.4 eV from measured ones on average, and anion vacancies' 0.2 eV."}}, "run_times": {"this_property": ["Our DFT code, r²SCAN DFPT permittivity and Born charges with their ground state (10 atoms, 5×5×5 k-mesh, further k-points of its own for the field's response): 15 s on 16 vCPUs (AMD EPYC).", "Our DFT code, RPA@r²SCAN dielectric matrix at one q-point with its ground state (10 atoms, 4 k-points, 755 empty bands, 150 eV screening cutoff): 8 s on 16 vCPUs (AMD EPYC).", "Our DFT code, DD-RSH-CAM single point (10 atoms, 108 k-points): 38 s on 16 vCPUs (Intel Xeon).", "Our DFT code, DD-RSH-CAM's screened stand-in single point with band energies (10 atoms, 108 k-points, bands at 1 k-point): 52 s on 16 vCPUs (Intel Xeon).", "Our DFT code, r²SCAN single point (10 atoms, 4×4×4 k-mesh): 5 s on 4 vCPUs (Intel Xeon 6975P-C).", "Our DFT code, HSE06 single point with band energies (10 atoms, 108 k-points, bands at 1 k-point): 48 s on 16 vCPUs (Intel Xeon).", "Our DFT code, r²SCAN single point with band energies (10 atoms, 100 k-points, bands at 4 k-points): 6 s on 4 vCPUs (Intel Xeon).", "Our DFT code, r²SCAN DFPT Γ-point phonons, permittivity and Born charges with their ground state (10 atoms, 5×5×5 k-mesh, further k-points of its own for the field's response): 27 s on 16 vCPUs (AMD EPYC).", "pydefect, finite-size charge corrections, 32 runs: 2 to 4 s each on 4 vCPUs, summing to 80 s.", "Its runs, timed or not, include those on the perfect crystal, and the semilocal search for the defect's structures."]}}